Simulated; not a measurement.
{"formula": "CaAg6Al6", "space_group": "Immm", "property": "Bader charges", "method": {"name": "r²SCAN, with Bader's analysis of the density", "program": "our DFT code", "known_error": "In our tests on over 100 crystals, our DFT code's and VASP's mean charges of an element differed by 0.01 e in the median, and by about 0.3 e at most, in perchlorates, where our DFT code's match a calculation with all the electrons."}, "notes": ["Sites are numbered by element in the order of the structure's list, and are given only where an element's atoms differ by 0.05 e or more.", "A Bader charge is not an oxidation state: in a salt it's usually smaller, and in an alloy it also counts how the atoms share the space.", "Our own script averages the atoms' charges, and gives any maximum of the density on a bond between two like atoms of a non-metal or metalloid to those atoms.", "Electrons between the atoms, as in an electride, count as an atom's unless the density has a maximum there."], "structure": {"cell": {"a": 5.373, "b": 9.054, "c": 9.379}, "sites": [["Ca", "2a", 0, 0, 0], ["Ag", "4g", 0, 0.3385, 0], ["Ag", "4i", 0, 0, 0.346], ["Ag", "4j", 0.5, 0, 0.194], ["Al", "4h", 0, 0.2676, 0.5], ["Al", "8k", 0.25, 0.25, 0.25]], "relaxed_in": "r²SCAN", "starting_structure": "a calculated one from the Alexandria database"}, "values": {"mean_charges_e": {"Ca": 1.38, "Ag": -0.89, "Al": 0.66}, "charges_of_unlike_sites_e": {"Ag1": -0.7, "Ag2": -0.76, "Ag3": -1.22, "Al1": 0.56, "Al2": 0.71}, "mean_basin_volumes_Å3": {"Ca": 13.6, "Ag": 22.6, "Al": 13.2}}, "ground_state": {"method": "r²SCAN", "program": "our DFT code", "energy_above_hull_meV_per_atom": 12, "magnetic_order": "none"}, "run_times": {"this_property": ["Our DFT code, r²SCAN single point with Bader charges (13 atoms, 384 k-points): 12 s on 16 vCPUs (AMD EPYC)."]}}